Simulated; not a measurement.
{"material": "amorphous Ta₄₄Ti₃₉Ge₁₇ oxide", "family": "optical oxide films and glasses", "design": {"base": "Ta", "second": "Ti", "second_percent": 39, "third": "Ge", "third_percent": 17, "fourth": null, "fourth_percent": 0}, "nominal_atomic_percent": {"Ge": 5.28, "O": 68.94, "Ta": 13.66, "Ti": 12.11}, "method": "One cell of this glass, which learned potentials quenched from the melt and DFT then relaxed. One cell's values scatter about the glass's. Springs kept the hot anions from pairing. So fast a quench leaves more disorder than a real glass has, and the composition may really crystallise or unmix. VASP then calculated the cells in r²SCAN+rVV10 at one k-point, without spin. A cell counts as relaxed if no force is over 0.15 eV/Å. A learned potential proposes how the ions follow a strain or a field, and directions in which it slides are pinned. That can leave one cell's modulus a fifth too high. The moduli are Voigt's averages, an upper bound. Neighbours are counted within 1.32 times the cation's usual distance to its three nearest anions, and their means are over the cations. The mean bond length averages each kind of bond's median. The formation energy is from the elements' crystals and molecules, whose runs had their own cutoff and k-meshes, with no correction. The electrons' responses are plain r²SCAN's. The spectrum is of independent electrons on a finer mesh, with the empty bands raised by HSE06's shift. Tauc's line is fitted where α is 30,000 to 200,000 per cm, and no gap is given where it ends well below the cells' lowest transitions. The index is at 633 nm, from ε∞ in a finite field, with that spectrum's dispersion.", "check_against_measurements": {"summary": "Against measurements on dense films and bulk glasses of oxides and oxynitrides, this method's mean error, and its root-mean-square error in a change, were: density 1% low and 5% (45 cases); Young's modulus 18% low and 21% (29 cases); index 1% high and 3% (34 cases); dielectric constant κ 3% low and 37% (76 cases); Tauc gap 13% low and 23% (31 cases, and 1 with no value). Over amorphous materials of all sorts, they were 1% high and 2% for 50 bond lengths, and 1% high and 13% for 53 coordination numbers. No formation energy or thermal conductivity was compared.", "properties": {"density": {"bar": "met", "least_change_taken_as_resolved": "12%"}, "Young's modulus": {"bar": "missed, with an error in a change of 21% (23% among films), against a bar of 11% and 64% for predicting no change", "least_change_taken_as_resolved": "26%"}, "refractive index": {"bar": "missed, with an error in a change of 4.1% among films, against a bar of 3.5% and 19% for predicting no change", "least_change_taken_as_resolved": "7%"}, "dielectric constant κ": {"bar": "missed, with an error in a change of 37% (45% among films), against a bar of 15% and 90% for predicting no change", "least_change_taken_as_resolved": "57%"}, "Tauc gap": {"bar": "missed, with an error in a change of 23%, against a bar of 9% and 39% for predicting no change", "least_change_taken_as_resolved": "26%"}, "mean bond length": {"bar": "missed, with an error in a change of 2.7% among films, against a bar of 2% and 22% for predicting no change", "least_change_taken_as_resolved": "4%"}, "mean coordination number": {"bar": "missed, with an error in a change of 13% (15% among films), against a bar of 10% and 69% for predicting no change", "least_change_taken_as_resolved": "17%"}}}, "atoms_in_the_cell": {"Ge": 5, "O": 71, "Ta": 14, "Ti": 13}, "density_g_per_cm3": 5.831, "youngs_modulus_gpa": 95.899, "mean_coordination": 5.375, "mean_bond_length_angstrom": 1.929, "formation_energy_ev_per_atom": -2.919, "static_dielectric_constant": 19.271, "refractive_index": 2.167, "tauc_gap_ev": 4.264, "bulk_modulus_gpa": 76.057, "shear_modulus_gpa": 37.175, "electronic_dielectric_constant": 4.478, "hse06_gap_between_levels_at_gamma_ev": 4.216, "failures": [], "structure_from_the_learned_potential": {"cubic_cell_side_angstrom": 11.009, "positions_angstrom": {"Ge": [[0.253, 3.201, 10.226], [2.462, 5.109, 0.496], [3.165, 0.791, 10.573], [6.214, 4.19, 6.312], [5.465, 8.976, 6.829]], "O": [[0.323, 9.035, 3.362], [4.592, 10.038, 7.815], [7.732, 6.993, 10.059], [7.12, 0.237, 6.124], [5.915, 2.682, 1.011], [1.136, 2.41, 6.292], [2.219, 6.632, 10.722], [2.804, 8.158, 8.709], [2.784, 0.788, 7.641], [2.889, 9.722, 3.583], [3.673, 0.216, 1.195], [4.545, 7.815, 3.121], [4.177, 7.698, 6.463], [9.519, 3.27, 2.182], [6.784, 7.08, 4.555], [6.557, 4.486, 9.564], [2.771, 5.423, 2.175], [0.861, 4.401, 0.347], [5.815, 10.157, 10.425], [4.24, 8.515, 0.364], [9.017, 10.763, 7.818], [7.336, 0.422, 1.197], [7.901, 4.574, 0.564], [5.384, 3.914, 4.8], [5.32, 9.454, 5.151], [2.252, 7.121, 4.544], [5.774, 6.458, 0.656], [7.775, 4.903, 5.761], [9.743, 3.854, 9.56], [6.788, 8.388, 1.732], [6.793, 1.781, 3.62], [3.844, 2.556, 2.858], [10.981, 5.799, 2.739], [1.005, 2.721, 2.558], [9.297, 7.814, 6.074], [0.656, 9.711, 7.932], [8.609, 5.652, 7.847], [10.681, 1.836, 0.122], [4.581, 1.513, 9.892], [1.122, 0.196, 2.219], [3.959, 4.43, 10.911], [8.192, 6.113, 2.643], [3.458, 3.351, 6.68], [2.146, 1.212, 4.387], [2.441, 10.413, 9.837], [5.268, 7.423, 9.199], [10.019, 3.834, 4.924], [1.722, 4.296, 4.564], [9.769, 8.155, 8.69], [10.618, 1.117, 3.991], [9.597, 8.474, 1.54], [9.803, 6.123, 0.019], [5.888, 4.857, 2.414], [5.31, 10.476, 2.829], [2.123, 8.98, 1.377], [7.382, 1.356, 9.374], [7.85, 10.142, 3.659], [4.736, 1.087, 5.246], [0.336, 8.74, 10.77], [6.553, 2.703, 7.121], [0.144, 4.811, 7.113], [6.955, 8.217, 7.21], [2.323, 9.773, 5.868], [8.057, 9.264, 10.741], [9.824, 10.893, 1.641], [9.217, 2.513, 7.12], [2.74, 5.463, 8.076], [1.415, 3.067, 8.951], [2.258, 2.066, 0.363], [10.725, 10.156, 5.659], [5.448, 5.471, 7.206]], "Ta": [[6.151, 8.176, 10.665], [0.986, 10.478, 4.377], [7.868, 1.271, 7.494], [6.22, 0.934, 10.741], [5.828, 4.564, 0.327], [2.517, 9.855, 7.823], [0.48, 2.767, 4.555], [5.57, 3.096, 3.125], [6.229, 0.043, 4.364], [9.516, 8.03, 10.494], [9.46, 5.154, 1.781], [3.162, 1.659, 6.06], [8.361, 5.168, 9.697], [8.169, 9.854, 1.843]], "Ti": [[1.63, 5.744, 3.531], [3.97, 9.417, 2.021], [10.005, 9.371, 7.223], [2.359, 8.379, 10.595], [3.553, 8.359, 4.641], [4.147, 6.542, 7.949], [2.455, 1.548, 2.151], [9.49, 4.263, 6.656], [1.767, 4.023, 7.454], [6.373, 6.839, 2.855], [7.835, 6.925, 6.215], [0.296, 9.504, 1.609], [10.464, 1.674, 1.933]]}}, "structure_relaxed_by_dft": {"cubic_cell_side_angstrom": 10.985, "positions_angstrom": {"Ge": [[0.277, 3.169, 10.198], [2.45, 5.051, 0.548], [3.139, 0.883, 10.504], [6.117, 4.154, 6.342], [5.46, 8.976, 6.811]], "O": [[0.371, 9.021, 3.34], [4.563, 10.056, 7.772], [7.729, 6.97, 10.053], [6.982, 0.128, 6.199], [5.959, 2.669, 1.037], [1.096, 2.254, 6.247], [2.278, 6.582, 10.734], [2.814, 8.195, 8.733], [2.813, 0.914, 7.918], [2.9, 9.627, 3.683], [3.658, 0.276, 1.173], [4.563, 7.735, 3.025], [4.135, 7.711, 6.454], [9.497, 3.265, 2.12], [6.743, 7.016, 4.541], [6.551, 4.44, 9.525], [2.753, 5.378, 2.233], [0.816, 4.407, 0.356], [5.807, 10.143, 10.414], [4.25, 8.513, 0.382], [9.039, 10.734, 7.733], [7.337, 0.421, 1.231], [7.893, 4.586, 0.551], [5.298, 3.924, 4.812], [5.31, 9.389, 5.11], [2.268, 7.093, 4.586], [5.776, 6.432, 0.654], [7.685, 4.846, 5.763], [9.728, 3.819, 9.545], [6.781, 8.374, 1.731], [6.808, 1.796, 3.689], [3.845, 2.622, 2.771], [10.973, 5.782, 2.748], [0.977, 2.752, 2.533], [9.285, 7.74, 6.016], [0.679, 9.613, 7.865], [8.593, 5.632, 7.803], [10.657, 1.781, 0.087], [4.61, 1.561, 9.898], [1.13, 0.204, 2.191], [3.956, 4.39, 10.928], [8.219, 6.13, 2.598], [3.389, 3.237, 6.641], [2.174, 1.291, 4.248], [2.406, 10.403, 9.896], [5.256, 7.436, 9.175], [9.934, 3.785, 4.842], [1.7, 4.297, 4.665], [9.723, 8.144, 8.643], [10.601, 1.092, 3.964], [9.585, 8.438, 1.528], [9.82, 6.106, 10.958], [5.918, 4.842, 2.419], [5.266, 10.47, 2.838], [2.141, 8.999, 1.386], [7.407, 1.326, 9.378], [7.825, 10.114, 3.677], [4.682, 1.071, 5.214], [0.369, 8.678, 10.749], [6.488, 2.649, 7.119], [0.108, 4.736, 7.031], [6.942, 8.182, 7.181], [2.31, 10.376, 5.957], [8.043, 9.254, 10.715], [9.815, 10.853, 1.631], [9.156, 2.477, 7.08], [2.674, 5.484, 7.988], [1.416, 3.089, 8.896], [2.209, 2.126, 0.336], [10.707, 10.077, 5.586], [5.369, 5.459, 7.222]], "Ta": [[6.16, 8.161, 10.65], [1.004, 10.522, 4.337], [7.817, 1.224, 7.495], [6.224, 0.944, 10.756], [5.839, 4.533, 0.32], [2.512, 9.972, 7.906], [0.481, 2.768, 4.527], [5.575, 3.103, 3.154], [6.209, 0.055, 4.372], [9.507, 8.015, 10.45], [9.491, 5.157, 1.725], [3.078, 1.484, 6.101], [8.357, 5.141, 9.642], [8.161, 9.814, 1.859]], "Ti": [[1.623, 5.735, 3.592], [3.928, 9.457, 1.975], [9.999, 9.313, 7.137], [2.371, 8.331, 10.579], [3.698, 8.219, 4.529], [4.084, 6.571, 7.946], [2.457, 1.59, 2.166], [9.425, 4.208, 6.58], [1.767, 4.006, 7.371], [6.419, 6.779, 2.813], [7.806, 6.877, 6.192], [0.303, 9.48, 1.606], [10.428, 1.668, 1.892]]}}, "run_times": ["melt and quench on the learned potential PET-MAD-S 1.6 (with VASP's single points, to correct its pressure), 6 runs (100 to 103 atoms): 11,080 to 25,436 s each on 4 vCPUs (AMD EPYC).", "r²SCAN+rVV10 relaxation in VASP, 6 runs (100 to 103 atoms): 853 to 4,012 s each on 16 vCPUs (AMD EPYC).", "r²SCAN response to a field in VASP, 4 runs (100 to 103 atoms): 2,383 to 2,990 s each on 16 vCPUs (AMD EPYC).", "r²SCAN+rVV10 force constants in VASP, 4 runs (100 to 103 atoms): 1,261 to 1,901 s each on 16 vCPUs (AMD EPYC, Intel Xeon).", "r²SCAN+rVV10 elastic constants in VASP, 6 runs (100 to 103 atoms): 1,668 to 4,410 s each on 16 vCPUs (AMD EPYC, Intel Xeon).", "HSE06 levels in VASP, 4 runs (100 to 103 atoms): 227 to 670 s each on 16 vCPUs (AMD EPYC).", "r²SCAN optical spectrum in VASP, 4 runs (100 to 103 atoms): 886 to 990 s each on 16 vCPUs (AMD EPYC)."]}